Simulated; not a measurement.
{"formula": "Fe2RhPt", "space_group": "I4/mmm", "property": "relaxed structure and formation energy", "method": {"name": "r²SCAN", "program": "dft", "known_error": "On magnetic metals in our tests, it missed measured formation enthalpies by 0.08 eV per atom and volumes by 2% on average. Its competing phases and elements may have used any of our builds. Put on one zero, their energies agreed within 0.13 meV per atom in nine of ten, but about one magnetic run in fifty ended in another state."}, "notes": ["A learned potential took the relaxation's first steps, and DFT finished it. No distortion of lower symmetry was looked for, except any that an order of spins or orbitals brings, so the crystal may be unstable against one.", "The values with spin–orbit coupling rest on a further run, with no atom moved and the spins started along c. All the others leave it out.", "The hull is built from a list of measured and predicted phases of these elements, in the same method. Most of those were relaxed by a learned potential and then loosely by DFT, which in a few left the potential's cell as it was.", "In our tests the cohesive energies of 22 transition metals missed by 0.4 eV per atom on average, and a compound carries its elements' errors in proportion.", "The states at the Fermi level are averaged over about 0.1 eV.", "The formation energy is relative to ferromagnetic bcc Fe, fcc Rh and fcc Pt.", "r²SCAN puts the magnetic metals Cr, Fe and Co too low in energy beside many of their compounds, so one that has been made can seem unstable, most of all where that element is among its competing phases. In our tests, the formation energies of CoSb, Co₂P, Zr₂Co, HfCo₂, FeGe, FeSi and Cr₃Si lay about 0.1 to 0.2 eV per atom above measured ones, but those of Pt's alloys with Cr or Fe (CrPt₃, FePt, FePt₃ and Fe₃Pt) lay about as far below.", "r²SCAN can give a metal moments that are too large, or that the real one lacks, and can choose the wrong order."], "structure": {"cell": {"a": 3.95, "c": 6.937}, "sites": [["Fe", "4d", 0, 0.5, 0.25], ["Rh", "2a", 0, 0, 0], ["Pt", "2b", 0, 0, 0.5]], "relaxed_in": "r²SCAN", "before_relaxation": {"source": "a calculated one from the Alexandria database", "space_group": "I4/mmm", "cell": {"a": 3.869, "c": 7.335}, "sites": [["Fe", "4d", 0, 0.5, 0.25], ["Rh", "2a", 0, 0, 0], ["Pt", "2b", 0, 0, 0.5]]}}, "values": {"formation_energy_eV_per_atom": -0.275, "energy_above_hull_meV_per_atom": 13, "cohesive_energy_eV_per_atom": 5.39, "band_gap_eV": 0.0, "states_at_fermi_level_per_eV_per_atom": 0.53, "unenhanced_sommerfeld_coefficient_mJ_per_K2_per_mol_of_atoms": 1.25, "density_g_per_cm3": 12.57, "volume_Å3_per_atom": 13.53, "magnetic_order": "antiferromagnetic", "kind_of_order_is_decided_in_this_method": true, "net_moment_μB_per_formula_unit": 0.0, "formation_energy_with_spin_orbit_eV_per_atom": -0.268, "band_gap_with_spin_orbit_eV": 0.0, "states_at_fermi_level_with_spin_orbit_per_eV_per_atom": 0.53, "dimensions_of_bonding": 3, "is_polar": false, "nearest_neighbours_Å": {"Fe–Pt": 2.63, "Fe–Rh": 2.63}, "neighbours": {"Fe": "4 Rh at 2.63 Å, 4 Pt at 2.63 Å and 4 Fe at 2.79 Å [cuboctahedron]", "Rh": "8 Fe at 2.63 Å and 4 Pt at 2.79 Å [cuboctahedron]", "Pt": "8 Fe at 2.63 Å and 4 Rh at 2.79 Å [cuboctahedron]"}, "shortest_distances_of_other_pairs_Å": {"Rh–Rh": 3.95, "Pt–Pt": 3.95}, "lowest_mixture_of_other_formulas": [{"formula": "FePt", "space_group": "P4/mmm", "share_of_atoms": 0.5, "formation_energy_eV_per_atom": -0.341, "structure_is_from": "the Materials Project"}, {"formula": "FeRh", "space_group": "Pm-3m", "share_of_atoms": 0.5, "formation_energy_eV_per_atom": -0.235, "structure_is_from": "the Materials Project"}], "energy_above_that_mixture_meV_per_atom": 13}, "notes_on_the_results": {"notes": ["Another structure of this formula, one from the Materials Project in space group P4/mmm, lies 18 meV per atom above the crystal."]}, "run_times": {"relaxation_and_ground_state": ["The learned potential PET-OMat, first guess at the structure, which DFT may not use (4 atoms): 12 s on 4 vCPUs (AMD EPYC).", "r²SCAN single point, 11 runs: from 6 s (4 atoms, 200 k-points, spin-polarised) to 20 s (8 atoms, 432 k-points, spin-polarised, light settings) on 4 vCPUs (Intel Xeon), summing to 2.3 min.", "r²SCAN single point, 2 runs (8 atoms, 500 k-points, spin-polarised, light settings): 5 to 10 s each on 16 vCPUs.", "r²SCAN relaxation, 2 runs (4 atoms, 800 k-points, spin-polarised): 35 s (9 steps) and 35 s (5 steps) on 4 vCPUs (Intel Xeon).", "r²SCAN relaxation, 3 runs (spin-polarised): from 16 s (4 atoms, 3,888 k-points, 4 steps) to 31 s (4 atoms, 3,888 k-points, 5 steps) on 16 vCPUs (Intel Xeon), summing to 70 s.", "r²SCAN single point with band energies (4 atoms, 3,888 k-points, bands at 336 k-points, spin-polarised): 9 s on 16 vCPUs (AMD EPYC).", "r²SCAN single point with density of states (4 atoms, 15×15×15 k-mesh, spin-polarised): 17 s on 16 vCPUs (Intel Xeon).", "r²SCAN+SOC single point with density of states (4 atoms, 15×15×15 k-mesh): 65 s on 16 vCPUs (Intel Xeon).", "Together these used 62 vCPU-minutes."]}}